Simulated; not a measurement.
{"formula": "Sc2O3", "space_group": "Ia-3", "property": "the elastic constants, and the bulk, shear and Young's moduli", "method": {"name": "small strains, starting from the crystal as relaxed in PBE", "program": "our DFT code", "run_in": "PBE", "as_run": ["Our DFT code strained the relaxed crystal, in PBE."], "in_general": "The cell is strained slightly along each independent direction, its atoms are relaxed, and the elastic constants are read from the stresses, in the ground state's own method and magnetic order. The moduli are Hill's means for a dense polycrystal at 0 K. They say how a perfect crystal gives at first, and nothing of when it yields or breaks. Our DFT code, VASP or ABINIT gives the forces and stresses, and our own scripts fit the constants to them. Outside our DFT code they also relax the atoms, and they correct VASP's stress for its cutoff."}, "notes": ["Our DFT code strained the relaxed crystal, in PBE."], "values": {"bulk_modulus_in_GPa": 167, "shear_modulus_in_GPa": 80, "Young's_modulus_in_GPa": 207}, "structure": {"cell": {"a": 9.893}, "sites": [["Sc", "8a", 0, 0, 0], ["Sc", "24d", 0.286, 0, 0.25], ["O", "48e", 0.0955, 0.1416, 0.6311]], "relaxed_in": "PBE", "starting_structure": "a measured one from the Crystallography Open Database"}, "notes_on_the_results": {"notes": ["Elastic constants in GPa (atoms relaxed under strains of about 1%): C₁₁ = 266, C₁₂ = 118, C₄₄ = 84.3.", "A polycrystal, by Hill's mean: bulk modulus 167 GPa, shear modulus 80.0 GPa, Young's modulus 207 GPa, Poisson's ratio 0.29."]}, "run_times": {"this_calculation": ["Our DFT code, PBE relaxation in a fixed cell for the elastic constants, 3 runs (40 atoms, 4×4×4 k-mesh): from 17 s to 79 s (both of those: 5 steps) on 16 vCPUs, summing to 2.1 min."]}}